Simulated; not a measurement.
{"formula": "Hf3N4", "space_group": "I-43d", "property": "relaxed structure and ground state", "method": {"name": "r²SCAN+rVV10", "program": "dft", "spin_orbit_shift_from": {"band gap": "r²SCAN+rVV10+SOC", "formation energy": "r²SCAN+rVV10+SOC"}, "in_general": "The crystal is relaxed with density functional theory in a plane-wave PAW code, using r²SCAN+rVV10, with spin. That is r²SCAN, a meta-GGA functional, with the nonlocal rVV10 term for dispersion forces. DFT starts from a learned potential's guess (PET-MAD or PET-OMat) where that lies near the starting structure, and from the starting structure too where the guess goes far. A few collinear magnetic orders are tried wherever a moment survives, and the relaxation keeps the starting symmetry unless such an order lowers it. All this is at 0 K, for perfectly ordered crystals, without zero-point energy, spin–orbit coupling or a Hubbard U.", "caveats": ["In tests, the formation energies of hafnium's oxides and nitrides differed by up to 0.07 eV per atom between programs that used the same functional."]}, "values": {"volume_Å3_per_atom": 10.67, "density_g_per_cm3": 13.15, "formation_energy_eV_per_atom": -1.884, "cohesive_energy_eV_per_atom": 7.49, "band_gap_eV": 1.34, "least_direct_gap_eV": 1.34, "formation_energy_with_spin_orbit_eV_per_atom": -1.88, "band_gap_with_spin_orbit_eV": 1.23, "magnetic_order": "none"}, "structure": {"cell": {"a": 6.686}, "sites": [["Hf", "12a", 0.375, 0, 0.25], ["N", "16c", 0.0661, 0.0661, 0.0661]], "relaxed_in": "r²SCAN+rVV10", "starting_structure": "a measured one from the Crystallography Open Database", "before_relaxation": {"space_group": "I-43d", "cell": {"a": 6.701}, "sites": [["Hf", "12a", 0.375, 0, 0.25], ["N", "16c", 0.063, 0.063, 0.063]]}}, "measured": ["Measured at an unlisted temperature: a = 6.701 Å (Zerr et al., Nature Materials, 2003; COD 1533300). That crystal was made under high pressure. The relaxed volume is 0.7% smaller. In the measured cell, the relaxed fractional coordinates put every atom within 0.04 Å of its measured place."], "notes_on_the_results": {"notes": ["Relaxed Hf₃N₄: space group I-43d, 14 atoms in the primitive cell, 10.67 Å³ per atom, 13.15 g/cm³", "Neighbours: Hf has 8 N (4 at 2.20 and 4 at 2.44 Å) and 12 Hf (8 at 3.13 and 4 at 3.74 Å). N has 6 Hf (3 at 2.20 and 3 at 2.44 Å).", "Formation energy: −1.884 eV per atom, from hcp Hf (space group P6_3/mmc) and N₂ molecules.", "Magnetism: no moments survive from a start with parallel spins.", "Band gap (r²SCAN+rVV10): 1.34 eV, direct, at Γ.", "Band gap in r²SCAN+rVV10, with spin–orbit coupling: 1.23 eV, against 1.34 eV without it. With it the gap is direct, or nearly so.", "In r²SCAN+rVV10 the coupling raises the formation energy by 0.004 eV per atom, to −1.880."]}, "run_times": {"this_calculation": ["r²SCAN+rVV10 single point, 3 runs (14 atoms): from 7 s (4×4×4 k-mesh) to 13 s (7×7×7 k-mesh) on 4 vCPUs (Intel Xeon), summing to 29 s.", "r²SCAN+rVV10 relaxation (14 atoms, 4×4×4 k-mesh, 6 steps): 9 s on 4 vCPUs (Intel Xeon).", "r²SCAN+rVV10 single point with band energies, 2 runs (14 atoms, 4×4×4 k-mesh): 5 s (bands at 2 k-points) and 14 s (bands at 32 k-points) on 4 vCPUs.", "r²SCAN+rVV10+SOC single point with band energies, 2 runs (14 atoms, 4×4×4 k-mesh): 15 s (bands at 6 k-points) and 15 s (with a search for the band edges over many further k-points) on 16 vCPUs (Intel Xeon).", "Together these used 12 vCPU-minutes."]}}